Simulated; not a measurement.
{"formula": "Fe2IrZn", "space_group": "P4/mmm", "property": "magnetocrystalline anisotropy and orbital moments", "method": {"name": "r²SCAN with spin–orbit coupling, in the projected form, by second variation, summed by tetrahedra, without the spins' canting", "program": "dft", "known_error": "On 20 ferromagnetic metals in our tests, given their measured structures and orders, it had the measured easy direction for 16 and the anisotropy constant within a factor of two for 10, but another order can reverse its sign. r²SCAN has no unique form for spins that can tilt. On 60 random magnets with small cells, in the DFT code but with smearing, older PAW data and coarser k-meshes, the spin–orbit part in its multicollinear form, which we trust less, differed from the projected form's by a median of 21%, and had the other sign for 6."}, "notes": ["The anisotropy field is 2K/M, the magnetic hardness is √(K/μ₀M²), and the bound on the energy product is for a coercivity as large as that field.", "With so heavy an element, second variation can be a third off a self-consistent result.", "The anisotropy is for 0 K, and includes the dipolar energy. We haven't tested the orbital moments against measurements.", "The remaining notes are on the crystal's structure and ground state.", "r²SCAN puts the magnetic metals Cr, Fe and Co too low in energy beside many of their compounds, so one that has been made can seem unstable, most of all where that element is among its competing phases.", "r²SCAN can give a metal moments that are too large, or that the real one lacks, and can choose the wrong order."], "structure": {"cell": {"a": 3.665, "c": 3.87}, "sites": [["Fe", "2e", 0, 0.5, 0.5], ["Ir", "1a", 0, 0, 0], ["Zn", "1c", 0.5, 0.5, 0]], "relaxed_in": "r²SCAN", "starting_structure": "a calculated one from the Alexandria database"}, "values": {"anisotropy_constant_MJ_per_m3": 5.17, "anisotropy_energy_meV_per_magnetic_atom": 0.84, "easy_axis": "c", "direction_is_clear_of_the_k_point_error": true, "anisotropy_field_T": 9.1, "magnetic_hardness_parameter": 1.78, "bound_on_the_energy_product_kJ_per_m3": 409, "spin_magnetisation_T": 1.43, "orbital_moments_μB": {"spins along c": {"Fe": 0.086, "Ir": 0.109}, "spins along a": {"Fe": 0.09, "Ir": 0.091}}}, "ground_state": {"method": "r²SCAN", "program": "dft", "energy_above_hull_meV_per_atom": 61, "magnetic_order": "ferromagnetic"}, "notes_on_the_results": {"notes": ["Spin–orbit coupling is added to the collinear state by second variation. In r²SCAN the spin moments within atomic spheres are Fe 3.04, Ir 0.55, Zn −0.05 μB. The magnetic atoms are taken to be those of Fe.", "The easy axis is c. Spins at right angles to it, along a, cost 0.84 meV per magnetic atom more, so K = 5.17 MJ/m³, to within about 0.30 from the k-points and how they are summed.", "In meV per magnetic atom, the energy along a less that along c is made of +0.89 from spin–orbit coupling in second variation with smearing, +0.01 from removing the smearing and −0.06 from the dipolar fields between the atoms (without a sample's shape). Half the change in each element's spin–orbit energy is Fe −0.24, Ir +1.05, Zn +0.02. That splits what two elements cause together equally between them, and would add up to the first part if second order were exact.", "Orbital moments are means over a site's atoms, projected on orthogonalised (Löwdin) atomic orbitals, in second variation, and positive where parallel to the atom's spin.", "The dipolar part is summed over the spin density of the run without spin–orbit coupling. It leaves out each atom's field on itself, taking an atom to be all the points that lie nearest to it. With touching spheres as the atoms, it would be −0.05 meV per magnetic atom, in place of −0.06.", "In its projected form, r²SCAN sees the spin density only along the direction that is being tested, so a tilt of the spins away from that direction has no exchange field. Symmetry lets the spins cant when they lie along some of these directions. The projected form leaves out the energy of that canting, which can exceed the whole anisotropy, and reverse its sign.", "The finest k-mesh has 18,522 points. The directions' energies are summed on it by tetrahedra, which have no smearing but converge more slowly with the k-mesh. The density, the spin and orbital moments and the elements' shares have a Gaussian smearing of 0.1 eV. The PAW data and the cutoff, of 627 eV, are the defaults of the DFT code."]}, "run_times": {"this_property": ["r²SCAN single point (4 atoms, 686 k-points, spin-polarised): 14 s on 4 vCPUs (Intel Xeon).", "NumPy and SciPy, dipolar sum over the spin density: 2 s on 4 vCPUs (Intel Xeon).", "r²SCAN single point with force-theorem magnetic anisotropy, continued from the converged state, 2 runs (4 atoms, 686 k-points, spin-polarised): 1.8 min (5,488-point k-mesh for the non-self-consistent bands) and 2.9 min (18,522-point k-mesh for the non-self-consistent bands) on 4 vCPUs (Intel Xeon).", "Together these used 20 vCPU-minutes."]}}